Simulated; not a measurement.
{"formula": "Nd2Re3B6", "space_group": "C2/c", "property": "optical response and colour of a metal", "method": {"name": "r²SCAN", "program": "our DFT code", "known_error": "In our tests on 21 metals, its reflectance near 633 nm missed the measured one by 4 percentage points in the median, but by 19 to 28 in copper, TiN and AuAl₂, and in an earlier test by 38 in VN."}, "notes": ["The spectrum is that of independent particles, without local fields or spin–orbit coupling. The free electrons' damping isn't calculated, but taken as 0.1 eV. The transitions between bands are smeared by 0.1 eV, and their lifetimes, which would smooth peaks and dips, are left out.", "A reflectance is a flat surface's at normal incidence, and the colour is that of its mirror reflection in daylight. They and ε are means over polarisations. The film is free-standing and has that mean ε, and the sunlight is AM1.5G. The sphere is far smaller than the wavelength, and a value for a range is a mean over photon energy.", "The 4f electrons of Nd are held in the core, so every transition from or to them is missing.", "The lowest plasmon is taken as the first energy at which ε₁ rises through zero with an ε₂ under 2, or under 5 if that zero is sharp. The strongest peak of energy loss can lie far higher. Over 8 eV ε₁ often grazes zero, so the plasmon can be many eV wide, and another zero could have counted. Its energy hasn't been tested against measurement.", "The remaining notes are on the crystal's structure and ground state.", "Nd is calculated as trivalent, with its 4f electrons held in the core, so their moment and levels are left out. Its PAW file is pslibrary's, regenerated with an added f projector that was set by agreement with VASP.", "The ground state's values with spin–orbit coupling are our DFT code's without it, plus the changes that VASP finds in r²SCAN, since our DFT code can't add it with our PAW files that hold 4f electrons in the core."], "structure": {"cell": {"a": 6.8, "b": 10.61, "c": 7.592, "beta": 91.02}, "sites": [["Nd", "8f", 0.2324, 0.1741, 0.1741], ["Re", "4e", 0, 0.9161, 0.25], ["Re", "8f", 0.1026, 0.408, 0.4123], ["B", "8f", 0.1051, 0.0453, 0.4669], ["B", "8f", 0.1283, 0.2134, 0.5205], ["B", "8f", 0.1972, 0.4543, 0.1322]], "relaxed_in": "r²SCAN", "starting_structure": "a calculated one from the Materials Project"}, "values": {"unscreened_plasma_energy_of_free_electrons_eV": 2.3, "least_unscreened_plasma_energy_over_polarisations_eV": 1.86, "polarisation_of_plasmon_and_onset": "in the direction in which the crystal conducts best", "lowest_plasmon_eV": 18.77, "interband_onset_eV": null, "reflectance_percent": {"450 nm": 46, "550 nm": 48, "633 nm": 50, "650 nm": 50}, "permittivity_at_633_nm": {"ε1": 8.7, "ε2": 21}, "interband_ε2": {"0.5 eV": 38, "0.75 eV": 30, "1 eV": 23, "1.25 eV": 20, "1.5 eV": 21, "2 eV": 21, "3 eV": 16, "5 eV": 11}, "colour_CIELAB": {"L*": 75, "a*": 1, "b*": 2, "C*": 3}, "sunlight_absorbed_by_an_opaque_piece_percent": 50, "daylight_through_a_10_nm_film_percent": 23, "width_of_hyperbolic_range_eV": 0.0, "absorption_of_a_small_sphere_in_water_um2_per_um3": {"400 to 700 nm": 11, "700 to 1350 nm": 4.5}, "mean_interband_ε2_from_800_to_2500_nm": 25}, "ground_state": {"method": "r²SCAN", "program": "our DFT code", "energy_above_hull_meV_per_atom": 0, "magnetic_order_without_4f_moments": "none"}, "notes_on_the_results": {"notes": ["The free electrons' plasma energy is 2.30 eV (2.8 at 28° from c, 2.2 at 29° from a and 1.9 along b). The plasmon is given for light polarised in the direction in which the crystal conducts best. That polarisation's ε₁ first rises through zero at 0.83 eV, but with an ε₂ of 21 that is too damped to count as a plasmon. The lowest zero that is sharp, or has little loss, is the plasmon at 18.77 eV.", "For light polarised in the direction in which the crystal conducts best, the ε₂ of the transitions between bands is already over 1 at 0.3 eV, the lowest energy that is looked at, so no onset is given. A clear window, in which it stays under 1 just above the plasmon, is looked for only where the plasmon lies under 5 eV.", "At 633 nm, depending on the polarisation, the reflectance runs from 45 to 53%, a contrast of 8 points.", "The absorption of a small sphere of it in water has no strong, clear peak between 0.5 and 5 eV, but rises to 40 μm² per μm³ by 5 eV. The sphere's plasmon needs ε₁ near −3.5 and a small ε₂.", "From 6.32 eV to 6.95 eV, ε₁ is negative for one polarisation and positive for another, and that is the widest of several such stretches. But to count as hyperbolic it has to be larger in size than ε₂ in both, and no such range is 0.05 eV wide. Within that stretch it comes nearest at 6.79 eV, where ε is −0.62 + 10i along a and 0.51 + 8.2i along b."]}, "run_times": {"this_property": ["Our DFT code, r²SCAN single point with independent-particle optics (22 atoms, 240 k-points, 137 empty bands): 55 min on 16 vCPUs (AMD EPYC)."]}}